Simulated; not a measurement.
{"material": "amorphous Ag₁₁Ge₆Te₈₃", "family": "selector and phase-change alloys", "design": {"base": "Te", "second": "Ge", "second_percent": 6, "third": "Ag", "third_percent": 11, "fourth": null, "fourth_percent": 0}, "nominal_atomic_percent": {"Ag": 11.0, "Ge": 6.0, "Te": 83.0}, "method": "One cell of this glass, which learned potentials quenched from the melt and DFT then relaxed. One cell's values scatter about the glass's. The melts were cooled under a load, which was chosen to bring six trial glasses near their measured densities. So fast a quench leaves more disorder than a real glass has, and the composition may really crystallise or unmix. VASP then calculated the cells in r²SCAN+rVV10 at one k-point, without spin. A cell counts as relaxed if no force is over 0.15 eV/Å. A learned potential proposes how the ions follow a strain or a field, and directions in which it slides are pinned. That can leave one cell's modulus a fifth too high. The moduli are Voigt's averages, an upper bound. Neighbours are counted within 0.4 Å of the sum of their covalent radii but not across four-membered rings, and their means are over the atoms. The mean bond length averages each kind of bond's median. The formation energy is from the elements' crystals and molecules, whose runs had their own cutoff and k-meshes, with no correction. The electrons' responses are plain r²SCAN's. The spectrum is of independent electrons on a finer mesh, with the empty bands raised by HSE06's shift. Tauc's line is fitted where α is 100,000 to 400,000 per cm. The index is at 1550 nm, from that spectrum alone. The index leaves out the defects' absorption, below the Tauc gap or under 0.25 eV in r²SCAN. A nearly gapless cell's index can be a fifth from the others'.", "check_against_measurements": {"summary": "Against measurements on chalcogenide films and glasses, this method's mean error, and its root-mean-square error in a change, were: density 3% low and 4% (32 cases, and 1 with no value); Young's modulus 14% low and 20% (32 cases); index 7% high and 11% (18 cases); dielectric constant κ 4% high and 24% (8 cases, and 2 with no value); Tauc gap 22% low and 29% (27 cases). Over amorphous materials of all sorts, they were 1% high and 2% for 50 bond lengths, and 1% high and 13% for 53 coordination numbers. Between like materials the Tauc gap did no better than predicting no change. There were too few cases to judge dielectric constant κ. No formation energy or thermal conductivity was compared.", "properties": {"density": {"bar": "met", "least_change_taken_as_resolved": "10%"}, "Young's modulus": {"bar": "missed, with an error in a change of 20%, against a bar of 13% and 44% for predicting no change", "least_change_taken_as_resolved": "22%"}, "refractive index": {"bar": "missed, with an error in a change of 11%, against a bar of 3.5% and 22% for predicting no change", "least_change_taken_as_resolved": "13%"}, "mean bond length": {"bar": "missed, with an error in a change of 2.7% among films, against a bar of 2% and 22% for predicting no change", "least_change_taken_as_resolved": "4%"}, "mean coordination number": {"bar": "missed, with an error in a change of 13% (15% among films), against a bar of 10% and 69% for predicting no change", "least_change_taken_as_resolved": "17%"}}, "failed": {"Tauc gap, between like materials": "an error in a change of 29%, against a bar of 9% and 24% for predicting no change"}}, "atoms_in_the_cell": {"Ag": 10, "Ge": 6, "Te": 81}, "density_g_per_cm3": 6.149, "youngs_modulus_gpa": 25.684, "mean_coordination": 3.01, "mean_bond_length_angstrom": 2.85, "formation_energy_ev_per_atom": 0.084, "refractive_index": 5.292, "bulk_modulus_gpa": 22.401, "shear_modulus_gpa": 9.811, "hse06_gap_between_levels_at_gamma_ev": 0.285, "failures": ["It gave no response to a field. Its gap in r²SCAN is under 0.25 eV, which is too narrow for a finite field."], "structure_from_the_learned_potential": {"cubic_cell_side_angstrom": 14.481, "positions_angstrom": {"Ag": [[10.724, 6.667, 0.534], [13.845, 0.253, 7.913], [12.639, 3.175, 14.28], [9.775, 11.116, 7.141], [12.208, 3.02, 2.955], [13.098, 5.274, 10.22], [7.727, 10.581, 12.33], [0.698, 9.011, 2.72], [13.294, 7.98, 4.526], [3.026, 10.082, 10.773]], "Ge": [[9.854, 13.62, 10.315], [3.513, 11.852, 6.827], [3.206, 1.402, 11.736], [3.438, 13.454, 12.088], [11.985, 11.455, 8.379], [10.674, 8.976, 11.633]], "Te": [[6.559, 0.717, 2.163], [7.157, 3.744, 7.535], [11.005, 9.436, 0.86], [5.246, 2.372, 10.478], [4.144, 7.03, 1.277], [9.415, 0.29, 12.619], [6.884, 6.759, 2.205], [4.33, 9.735, 0.344], [7.099, 10.217, 1.688], [11.826, 11.876, 13.634], [14.469, 3.832, 12.113], [8.882, 4.385, 12.221], [10.99, 0.39, 6.391], [12.252, 6.047, 2.735], [13.965, 11.879, 6.557], [1.466, 4.99, 7.786], [11.968, 6.902, 6.828], [14.078, 7.337, 8.662], [4.45, 4.277, 6.929], [13.25, 10.965, 2.409], [6.952, 13.533, 7.708], [5.49, 5.969, 4.714], [3.294, 2.605, 14.07], [7.823, 9.573, 5.918], [1.576, 9.946, 7.149], [3.429, 6.298, 9.551], [6.836, 3.925, 1.694], [5.678, 6.389, 12.757], [1.344, 4.991, 3.592], [0.593, 6.782, 1.093], [4.105, 4.082, 2.733], [14.07, 8.439, 13.45], [12.069, 6.696, 12.467], [10.61, 2.652, 10.858], [2.018, 13.562, 8.654], [10.077, 4.01, 0.221], [9.384, 9.495, 3.438], [9.306, 7.771, 9.587], [12.444, 0.255, 13.772], [2.466, 5.167, 12.648], [7.735, 2.502, 5.131], [5.331, 9.235, 12.219], [0.321, 1.368, 5.551], [0.962, 1.737, 10.486], [1.504, 7.471, 4.924], [1.305, 12.107, 11.429], [0.171, 2.627, 1.589], [12.569, 0.233, 4.013], [10.311, 3.547, 5.092], [8.826, 13.25, 5.336], [3.391, 1.477, 7.667], [12.039, 10.425, 4.931], [10.634, 5.144, 8.728], [7.552, 6.846, 6.613], [5.759, 12.851, 11.122], [0.172, 14.355, 1.0], [6.069, 3.239, 13.099], [5.003, 10.449, 8.83], [2.682, 10.894, 3.014], [4.01, 8.187, 7.483], [5.113, 0.419, 5.75], [9.81, 6.17, 4.22], [12.948, 9.65, 10.063], [8.63, 8.299, 13.989], [3.402, 1.003, 3.32], [6.696, 6.613, 10.07], [8.721, 0.957, 8.826], [1.87, 13.267, 4.293], [6.139, 12.225, 3.502], [6.215, 13.993, 13.978], [9.034, 12.344, 14.015], [13.799, 4.039, 5.919], [12.467, 13.498, 10.036], [0.929, 11.359, 14.232], [8.975, 11.22, 9.92], [4.778, 10.022, 4.706], [9.364, 1.079, 1.825], [10.283, 13.124, 2.758], [1.624, 7.724, 11.316], [3.603, 13.037, 0.173], [12.609, 2.973, 8.324]]}}, "structure_relaxed_by_dft": {"cubic_cell_side_angstrom": 14.736, "positions_angstrom": {"Ag": [[10.981, 6.551, 0.561], [13.901, 0.226, 8.133], [13.088, 3.398, 14.213], [9.733, 11.271, 7.398], [12.323, 3.106, 3.352], [13.25, 5.436, 10.377], [8.773, 10.321, 12.629], [0.532, 9.324, 2.761], [13.464, 8.095, 4.537], [3.221, 10.166, 11.055]], "Ge": [[9.859, 13.86, 10.596], [3.509, 12.086, 6.996], [3.357, 1.54, 11.909], [3.613, 13.796, 12.119], [12.064, 11.581, 8.503], [10.949, 8.953, 11.725]], "Te": [[6.756, 0.593, 1.864], [7.256, 3.607, 7.457], [11.069, 9.341, 0.997], [5.176, 2.959, 10.721], [4.314, 7.363, 1.015], [9.677, 0.01, 13.084], [6.785, 6.712, 2.234], [4.503, 10.191, 0.341], [7.309, 10.384, 1.904], [12.939, 12.002, 13.959], [0.13, 3.964, 12.116], [8.944, 4.542, 12.628], [11.063, 0.448, 6.697], [12.316, 6.03, 2.925], [14.122, 12.123, 6.76], [1.546, 5.124, 7.94], [12.329, 6.939, 6.917], [14.435, 7.416, 8.8], [4.571, 4.305, 7.148], [13.287, 11.322, 2.323], [6.999, 13.869, 7.739], [5.454, 5.872, 4.718], [3.255, 2.636, 14.334], [7.844, 9.64, 6.053], [1.512, 10.227, 7.248], [3.578, 6.429, 9.622], [6.83, 3.826, 1.681], [5.894, 7.075, 12.861], [1.252, 5.079, 3.699], [0.427, 7.307, 0.921], [3.958, 4.148, 2.774], [14.255, 8.696, 13.484], [12.234, 6.736, 12.652], [10.434, 2.914, 10.906], [1.949, 13.907, 8.769], [10.457, 3.856, 0.174], [9.544, 9.485, 3.569], [9.475, 7.917, 9.636], [13.284, 0.033, 14.004], [2.418, 5.191, 13.173], [7.764, 2.354, 5.035], [5.747, 9.968, 12.509], [0.235, 1.401, 5.818], [1.103, 1.718, 10.569], [1.474, 7.602, 4.831], [1.526, 12.33, 11.477], [14.56, 2.78, 1.774], [12.672, 0.291, 4.316], [10.325, 3.567, 5.246], [9.066, 13.457, 5.628], [3.472, 1.522, 7.731], [12.337, 10.647, 4.966], [10.808, 5.316, 8.831], [7.555, 6.906, 6.631], [5.875, 13.114, 11.019], [14.715, 14.72, 1.674], [6.14, 3.507, 13.462], [5.009, 10.604, 8.925], [2.62, 11.075, 3.101], [4.007, 8.364, 7.557], [5.104, 0.518, 5.673], [9.888, 6.276, 4.448], [13.121, 9.759, 10.188], [8.736, 8.218, 14.47], [3.374, 1.093, 3.378], [6.969, 6.736, 10.273], [8.588, 1.014, 9.219], [1.882, 13.487, 4.283], [6.254, 12.316, 3.625], [6.525, 14.251, 13.821], [9.907, 12.258, 14.306], [14.021, 4.058, 6.196], [12.489, 13.675, 10.205], [1.143, 11.395, 14.181], [8.817, 11.524, 10.123], [4.74, 10.247, 4.856], [9.52, 0.983, 2.036], [10.488, 13.266, 2.892], [1.817, 7.799, 11.411], [3.93, 13.332, 14.682], [12.791, 3.042, 8.652]]}}, "run_times": ["melt and quench on the learned potential PET-MAD-S 1.6 (with VASP's single points, to correct its pressure), 6 runs (97 to 104 atoms): 3,637 to 4,721 s each on 4 vCPUs (Intel Xeon).", "r²SCAN+rVV10 relaxation in VASP, 6 runs (97 to 104 atoms): 963 to 2,009 s each on 16 vCPUs (AMD EPYC, Intel Xeon).", "a step, with no result, 4 runs: 76 to 160 s each on 16 vCPUs (AMD EPYC, Intel Xeon).", "r²SCAN+rVV10 elastic constants in VASP, 6 runs (97 to 104 atoms): 1,169 to 1,635 s each on 16 vCPUs (AMD EPYC, Intel Xeon).", "HSE06 levels in VASP, 4 runs (97 to 104 atoms): 201 to 278 s each on 16 vCPUs (AMD EPYC, Intel Xeon).", "r²SCAN optical spectrum in VASP, 4 runs (97 to 104 atoms): 407 to 927 s each on 16 vCPUs (AMD EPYC, Intel Xeon)."]}